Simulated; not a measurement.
{"series": "Co(CH3CH(CH3)NC(CH2)NCH(CH3)CH3)(iPr-amd)* (iPr-amd is N,N'-diisopropylacetamidinate, C8H17N2), on the clean faces of conductors", "what_changes": "the face", "about": "These values are gathered from the members' own records, and the series may have further members that aren't given here. A pair of members is compared in the methods that have both. The methods disagree on it if two put it in opposite orders, each by more than any stated margin, and it's otherwise too close to tell if one is within that margin. Signs are counted likewise. A percentage is null where the mean size is within the margin. Agreement between methods doesn't show that they're right.", "quantities": [{"quantity": "the energy of Co(solid) + 16 CH4(g) + 4 NH3(g) → Co(CH3CH(CH3)NC(CH2)NCH(CH3)CH3)(iPr-amd)* + 21.5 H2(g), in eV", "methods_and_checks": ["Plane-wave PAW DFT. rev-vdW-DF2 made the structures and vibrations, from starts that learned potentials proposed, and r²SCAN+rVV10, optB88-vdW and RPBE are single points on those structures. optB88-vdW is close kin to rev-vdW-DF2, so their agreement shows little, and RPBE has no dispersion, so it binds large fragments too weakly. A star marks what is adsorbed. Each fragment is alone in its cell on a clean face, where a film that grows is crowded and rough. Energies are electronic, with no zero-point energy unless they say so. Against 9 binding energies of H, O and small molecules on Ru, Rh and Ir, derived from measurements, the mean absolute error was 0.33 eV (29% of the mean size) in rev-vdW-DF2, 0.49 (43%) in r²SCAN+rVV10, 0.33 (29%) in optB88-vdW and 0.29 (25%) in RPBE. In rev-vdW-DF2, all of them were too strong. RPBE's error is mostly that of NH₃ and two alkanes, which it binds too weakly or not at all. In rev-vdW-DF2, 7 differences between them of over 0.2 eV (0.61 on average) were 25% off, and 100% had the right sign. So rev-vdW-DF2 missed our pass mark (0.2 eV and 25%, with differences under 50% off and 85% right in sign). Trends between faces are barely tested. No measured case had a halogen, a precursor or a large ligand, or was on Mo or a compound. In all 26 whole reactions that were checked against tabulated enthalpies (of metal halides, carbonyls and RuO₄), all four methods put the way from the gaseous precursor to the film too far uphill, by a mean 1.6 to 1.9 eV a molecule (47% to 57% of the mean size). Their spread doesn't show this error, and how it's shared among the steps is unknown."], "members": [{"member": "CoSi₂(110)", "rev-vdW-DF2": 12.58, "r²SCAN+rVV10": 14.26, "optB88-vdW": 12.09, "RPBE": 19.35}, {"member": "CoSi₂(111)", "rev-vdW-DF2": 12.22, "r²SCAN+rVV10": 13.37, "optB88-vdW": 11.72, "RPBE": 19.14}], "agreement": {"margin": 0.05, "all methods but RPBE": {"on_each_member's_sign": {"agree": 2, "disagree": 0}, "on_each_pair's_order": {"agree": 1, "disagree": 0}}, "all methods": {"on_each_member's_sign": {"agree": 2, "disagree": 0}, "on_each_pair's_order": {"agree": 1, "disagree": 0}}, "r²SCAN+rVV10 against rev-vdW-DF2": {"on_each_member's_sign": {"agree": 2, "disagree": 0}, "on_each_pair's_order": {"agree": 1, "disagree": 0}, "mean_difference": 1.41, "mean_absolute_difference_as_percent_of_the_mean_size": 11.4, "mean_absolute_difference_in_changes_between_members_as_percent_of_their_mean_size": 147.2}, "optB88-vdW against rev-vdW-DF2": {"on_each_member's_sign": {"agree": 2, "disagree": 0}, "on_each_pair's_order": {"agree": 1, "disagree": 0}, "mean_difference": -0.495, "mean_absolute_difference_as_percent_of_the_mean_size": 4.0, "mean_absolute_difference_in_changes_between_members_as_percent_of_their_mean_size": 2.8}, "RPBE against rev-vdW-DF2": {"on_each_member's_sign": {"agree": 2, "disagree": 0}, "on_each_pair's_order": {"agree": 1, "disagree": 0}, "mean_difference": 6.85, "mean_absolute_difference_as_percent_of_the_mean_size": 55.2, "mean_absolute_difference_in_changes_between_members_as_percent_of_their_mean_size": 41.7}}}]}